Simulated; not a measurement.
{"formula": "Bi13O20", "space_group": "I23", "property": "surface energy and band edges", "of": {"face": "(2 1 1)", "terminations": ["Bi (out of BiO), with 2 O at 0.43 Å beneath it as cut", "O (out of BiO), with Bi at 0.39 Å beneath it as cut"]}, "method": {"name": "r²SCAN on a slab", "program": "dft"}, "notes": ["The cut shares one plane's atoms unevenly between the two sides, and a face that ends in a whole plane can have very different values.", "The cut breaks 11.5 Bi–O (2.07 to 2.58 Å) bonds per nm², for the two new faces together.", "The slab's two sides differ, so its energy and stress are their means, and any pair of numbers is in the order of the terminations.", "The slab is bare and stoichiometric. A learned potential (PET-OMat) chose its cut and starting positions, from which r²SCAN relaxed it, with its middle held.", "The values leave out spin–orbit coupling.", "The remaining notes are on the crystal's structure and ground state.", "r²SCAN can choose the wrong magnetic order, or give one to a crystal that really has none."], "caution": "Some of these results are doubtful; see the notes after them.", "values": {"mean_surface_energy_J_per_m2": null, "ionisation_energy_eV": null, "electron_affinity_eV": null}, "structure": {"cell": {"a": 10.322}, "sites": [["Bi", "2a", 0, 0, 0], ["Bi", "24f", 0.016, 0.1772, 0.6789], ["O", "8c", 0.1187, 0.1187, 0.1187], ["O", "8c", 0.3133, 0.3133, 0.3133], ["O", "24f", 0.0091, 0.3665, 0.2584]], "relaxed_in": "r²SCAN", "starting_structure": "a calculated one from the Materials Project", "slab": {"atoms": 165, "thickness_A": 21.1, "surface_cell": {"a": 8.94, "b": 14.6, "gamma": 90.0}}}, "ground_state": {"method": "r²SCAN", "program": "dft", "energy_above_hull_meV_per_atom": 24, "magnetic_order": "ferromagnetic", "kind_of_order_is_decided_in_this_method": false}, "notes_on_the_results": {"notes": ["More than 3.5 Å below the face, neighbouring atoms move 0.5 Å against each other as the slab relaxes, so it may no longer be a piece of this crystal. So its figures are unreliable, and none is given as a value.", "The remaining notes are on the crystal's structure and ground state.", "The magnetic order is undecided, since the lowest states are too close to rank with confidence.", "The gap depends on the order: in r²SCAN and on the same k-points, another state, with opposed spins and no net moment, has a gap that is 0.06 eV wider.", "Where a spin is spread over several atoms, as here, the gap in r²SCAN was typically about half of HSE06's in our tests."], "on_the_method": {"known_error": "None applies, since it gives no value."}}, "run_times": {"this_property": ["The learned potential PET-OMat, first guess at the structure, which DFT may not use (33 atoms): 8 s on 4 vCPUs (AMD EPYC).", "The learned potential PET-OMat, screening and relaxations of candidate slabs, 6 runs: from 14 s (at most 96 atoms) to 11 min (at most 200 atoms, 7 faces) on 16 vCPUs, summing to 23 min.", "r²SCAN single point, 21 runs (spin-polarised): from 36 s (66 atoms, 4 k-points, cell with vacuum) to 44 min (165 atoms, 8 k-points, cell with vacuum) on 16 vCPUs, summing to 3.6 h.", "r²SCAN single point, 3 runs (33 atoms, spin-polarised): from 68 s (48 k-points) to 7.1 min (80 k-points) on 4 vCPUs, summing to 11 min.", "r²SCAN single point, 2 runs (165 atoms, 28 k-points, spin-polarised, cell with vacuum): 62 to 71 min each on 32 vCPUs (Intel Xeon).", "r²SCAN relaxation in a fixed cell, 6 runs (spin-polarised, cell with vacuum): from 3.1 min (66 atoms, 9 k-points, 7 steps) to 66 min (165 atoms, 6 k-points, 21 steps) on 16 vCPUs, summing to 1.8 h.", "r²SCAN single point with band energies, 4 runs (spin-polarised): from 11 s (33 atoms, 32 k-points, bands at 1 k-point) to 30 min (165 atoms, 8 k-points, bands at 17 k-points, cell with vacuum) on 16 vCPUs (Intel Xeon), summing to 40 min.", "r²SCAN single point with band energies (33 atoms, 3×3×3 k-mesh, bands at 1 k-point, spin-polarised): 37 s on 4 vCPUs (Intel Xeon).", "HSE06 single point with band energies (33 atoms, 3×3×3 k-mesh, bands at 3 k-points, spin-polarised): 2.5 min on 32 vCPUs (Intel Xeon).", "HSE06 single point, 2 runs (66 atoms, 4 k-points, spin-polarised, cell with vacuum): 3.0 to 3.9 min each on 16 vCPUs (AMD EPYC).", "Together these used 177 vCPU-hours.", "These runs were for 7 cuts of its faces together."]}}